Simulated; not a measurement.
{"series": "Core levels after adsorption of the chlorosilanes on Ru(0001), with a quarter layer of O in hcp hollows (2×2)", "what_changes": "the number of Cl", "about": "These values are gathered from the members' own records, and the series may have further members that aren't given here. A pair of members is compared in the methods that have both. The methods disagree on it if two put it in opposite orders, each by more than any stated margin, and it's otherwise too close to tell if one is within that margin. Signs are counted likewise. A percentage is null where the mean size is within the margin. Agreement between methods doesn't show that they're right.", "quantities": [{"quantity": "Si 2p3/2 binding energy from the Fermi level, in eV", "methods_and_checks": ["Plane-wave PAW DFT in VASP 6.6.1, as the difference of total energies with and without a core hole, corrected on a surface for the hole's periodic images. Each functional takes the same structure, which r²SCAN+rVV10 in our DFT code relaxed, mostly from a learned potential's proposal. Each element's binding energies are tied to one measured line, so the functionals' agreement on their size shows little, and it's their changes between members that test them. The runs have a frozen core, and on our test molecules r²SCAN's 2p shifts of Al, Si, P and S were on average 6 to 7% larger than all-electron PySCF's, by up to 0.6 eV, and some metals' were off by as large a share or more. A small shift whose initial- and final-state parts nearly cancel can be off by a larger one. A member with unlike atoms of an element gives the sort that its note names. Unless the quantity names an element, that atom can be of another element from one member to the next, as the one that binds comes first. Outside metals each face has its own zero, its vacuum level, so a change of binding energy between faces includes that of their potentials, and spectra wouldn't show it as it stands. Members can differ in their site and coverage, and their own records have the known errors."], "members": [{"member": "SiH3Cl", "note": "2p3/2 of Si in SiH3Cl, bonded to 3 H and Cl; its sort is unchecked against measurements", "r²SCAN": 101.4, "RPBE": 101.31, "PBEsol": 101.19}, {"member": "SiH2Cl2", "note": "2p3/2 of Si in SiH2Cl2, bonded to 2 H and 2 Cl; its sort is unchecked against measurements", "r²SCAN": 102.0, "RPBE": 101.88, "PBEsol": 101.77}, {"member": "SiCl4", "note": "2p3/2 of Si in SiCl4, bonded to 4 Cl; its sort is unchecked against measurements", "r²SCAN": 103.43, "RPBE": 103.14, "PBEsol": 103.09}], "agreement": {"margin": 0.1, "all methods": {"on_each_member's_sign": {"agree": 3, "disagree": 0}, "on_each_pair's_order": {"agree": 3, "disagree": 0}}, "RPBE against r²SCAN": {"on_each_member's_sign": {"agree": 3, "disagree": 0}, "on_each_pair's_order": {"agree": 3, "disagree": 0}, "mean_difference": -0.167, "mean_absolute_difference_as_percent_of_the_mean_size": 0.2, "mean_absolute_difference_in_changes_between_members_as_percent_of_their_mean_size": 9.9}, "PBEsol against r²SCAN": {"on_each_member's_sign": {"agree": 3, "disagree": 0}, "on_each_pair's_order": {"agree": 3, "disagree": 0}, "mean_difference": -0.26, "mean_absolute_difference_as_percent_of_the_mean_size": 0.3, "mean_absolute_difference_in_changes_between_members_as_percent_of_their_mean_size": 6.4}}}, {"quantity": "shift of the named atom's line from the free molecule's, in eV", "methods_and_checks": ["Plane-wave PAW DFT in VASP 6.6.1, as the difference of total energies with and without a core hole, corrected on a surface for the hole's periodic images. Each functional takes the same structure, which r²SCAN+rVV10 in our DFT code relaxed, mostly from a learned potential's proposal. Each element's binding energies are tied to one measured line, so the functionals' agreement on their size shows little, and it's their changes between members that test them. The runs have a frozen core, and on our test molecules r²SCAN's 2p shifts of Al, Si, P and S were on average 6 to 7% larger than all-electron PySCF's, by up to 0.6 eV, and some metals' were off by as large a share or more. A small shift whose initial- and final-state parts nearly cancel can be off by a larger one. A member with unlike atoms of an element gives the sort that its note names. Unless the quantity names an element, that atom can be of another element from one member to the next, as the one that binds comes first. Outside metals each face has its own zero, its vacuum level, so a change of binding energy between faces includes that of their potentials, and spectra wouldn't show it as it stands. Members can differ in their site and coverage, and their own records have the known errors."], "members": [{"member": "SiH3Cl", "note": "2p3/2 of Si in SiH3Cl, bonded to 3 H and Cl; counted from free SiH3Cl's Si bonded to 3 H and Cl; its sort is unchecked against measurements", "r²SCAN": -1.44, "RPBE": -1.64, "PBEsol": -1.5}, {"member": "SiH2Cl2", "note": "2p3/2 of Si in SiH2Cl2, bonded to 2 H and 2 Cl; counted from free SiH2Cl2's Si bonded to 2 H and 2 Cl; its sort is unchecked against measurements", "r²SCAN": -1.64, "RPBE": -1.79, "PBEsol": -1.66}, {"member": "SiCl4", "note": "2p3/2 of Si in SiCl4, bonded to 4 Cl; counted from free SiCl4's Si bonded to 4 Cl; its sort is unchecked against measurements", "r²SCAN": -1.56, "RPBE": -1.75, "PBEsol": -1.59}], "agreement": {"margin": 0.1, "all methods": {"on_each_member's_sign": {"agree": 3, "disagree": 0}, "on_each_pair's_order": {"agree": 1, "disagree": 0, "too_close_to_tell": 2}}, "RPBE against r²SCAN": {"on_each_member's_sign": {"agree": 3, "disagree": 0}, "on_each_pair's_order": {"agree": 2, "disagree": 0, "too_close_to_tell": 1}, "mean_difference": -0.18, "mean_absolute_difference_as_percent_of_the_mean_size": 11.6, "mean_absolute_difference_in_changes_between_members_as_percent_of_their_mean_size": 25.0}, "PBEsol against r²SCAN": {"on_each_member's_sign": {"agree": 3, "disagree": 0}, "on_each_pair's_order": {"agree": 1, "disagree": 0, "too_close_to_tell": 2}, "mean_difference": -0.0367, "mean_absolute_difference_as_percent_of_the_mean_size": 2.4, "mean_absolute_difference_in_changes_between_members_as_percent_of_their_mean_size": 20.0}}}, {"quantity": "Cl 2p3/2 binding energy from the Fermi level, in eV", "methods_and_checks": ["Plane-wave PAW DFT in VASP 6.6.1, as the difference of total energies with and without a core hole, corrected on a surface for the hole's periodic images. Each functional takes the same structure, which r²SCAN+rVV10 in our DFT code relaxed, mostly from a learned potential's proposal. Each element's binding energies are tied to one measured line, so the functionals' agreement on their size shows little, and it's their changes between members that test them. The runs have a frozen core, and on our test molecules r²SCAN's 2p shifts of Al, Si, P and S were on average 6 to 7% larger than all-electron PySCF's, by up to 0.6 eV, and some metals' were off by as large a share or more. A small shift whose initial- and final-state parts nearly cancel can be off by a larger one. A member with unlike atoms of an element gives the sort that its note names. Unless the quantity names an element, that atom can be of another element from one member to the next, as the one that binds comes first. Outside metals each face has its own zero, its vacuum level, so a change of binding energy between faces includes that of their potentials, and spectra wouldn't show it as it stands. Members can differ in their site and coverage, and their own records have the known errors."], "members": [{"member": "SiH3Cl", "note": "2p3/2 of Cl in SiH3Cl, bonded to Si, and to Ru of the surface; its sort is unchecked against measurements", "r²SCAN": 200.01, "RPBE": 199.98, "PBEsol": 199.91}, {"member": "SiH2Cl2", "note": "2p3/2 of Cl in SiH2Cl2, bonded to Si, and to Ru of the surface; its sort is unchecked against measurements", "r²SCAN": 200.0, "RPBE": 199.97, "PBEsol": 199.9}, {"member": "SiCl4", "note": "2p3/2 of Cl in SiCl4, bonded to Si, and to Ru of the surface; its sort is unchecked against measurements", "r²SCAN": 200.28, "RPBE": 200.19, "PBEsol": 200.14}], "agreement": {"margin": 0.1, "all methods": {"on_each_member's_sign": {"agree": 3, "disagree": 0}, "on_each_pair's_order": {"agree": 2, "disagree": 0, "too_close_to_tell": 1}}, "RPBE against r²SCAN": {"on_each_member's_sign": {"agree": 3, "disagree": 0}, "on_each_pair's_order": {"agree": 2, "disagree": 0, "too_close_to_tell": 1}, "mean_difference": -0.05, "mean_absolute_difference_as_percent_of_the_mean_size": 0.0, "mean_absolute_difference_in_changes_between_members_as_percent_of_their_mean_size": 21.4}, "PBEsol against r²SCAN": {"on_each_member's_sign": {"agree": 3, "disagree": 0}, "on_each_pair's_order": {"agree": 2, "disagree": 0, "too_close_to_tell": 1}, "mean_difference": -0.113, "mean_absolute_difference_as_percent_of_the_mean_size": 0.1, "mean_absolute_difference_in_changes_between_members_as_percent_of_their_mean_size": 14.3}}}, {"quantity": "shift from the substrate's own line, of a surface atom that the species has changed, in eV", "methods_and_checks": ["Plane-wave PAW DFT in VASP 6.6.1, as the difference of total energies with and without a core hole, corrected on a surface for the hole's periodic images. Each functional takes the same structure, which r²SCAN+rVV10 in our DFT code relaxed, mostly from a learned potential's proposal. Each element's binding energies are tied to one measured line, so the functionals' agreement on their size shows little, and it's their changes between members that test them. The runs have a frozen core, and on our test molecules r²SCAN's 2p shifts of Al, Si, P and S were on average 6 to 7% larger than all-electron PySCF's, by up to 0.6 eV, and some metals' were off by as large a share or more. A small shift whose initial- and final-state parts nearly cancel can be off by a larger one. A member with unlike atoms of an element gives the sort that its note names. Unless the quantity names an element, that atom can be of another element from one member to the next, as the one that binds comes first. Outside metals each face has its own zero, its vacuum level, so a change of binding energy between faces includes that of their potentials, and spectra wouldn't show it as it stands. Members can differ in their site and coverage, and their own records have the known errors."], "members": [{"member": "SiH3Cl", "note": "3d5/2 of surface Ru bonded to 9 Ru, and to Cl of the species; its sort is unchecked against measurements", "r²SCAN": -0.4, "RPBE": -0.37, "PBEsol": -0.34}, {"member": "SiH2Cl2", "note": "3d5/2 of surface Ru bonded to 9 Ru, and to Cl of the species; its sort is unchecked against measurements", "r²SCAN": -0.4, "RPBE": -0.37, "PBEsol": -0.33}, {"member": "SiCl4", "note": "3d5/2 of surface Ru bonded to 9 Ru, and to Cl of the species; its sort is unchecked against measurements", "r²SCAN": -0.43, "RPBE": -0.4, "PBEsol": -0.36}], "agreement": {"margin": 0.1, "all methods": {"on_each_member's_sign": {"agree": 3, "disagree": 0}, "on_each_pair's_order": {"agree": 0, "disagree": 0, "too_close_to_tell": 3}}, "RPBE against r²SCAN": {"on_each_member's_sign": {"agree": 3, "disagree": 0}, "on_each_pair's_order": {"agree": 0, "disagree": 0, "too_close_to_tell": 3}, "mean_difference": 0.03, "mean_absolute_difference_as_percent_of_the_mean_size": 7.3, "mean_absolute_difference_in_changes_between_members_as_percent_of_their_mean_size": null}, "PBEsol against r²SCAN": {"on_each_member's_sign": {"agree": 3, "disagree": 0}, "on_each_pair's_order": {"agree": 0, "disagree": 0, "too_close_to_tell": 3}, "mean_difference": 0.0667, "mean_absolute_difference_as_percent_of_the_mean_size": 16.3, "mean_absolute_difference_in_changes_between_members_as_percent_of_their_mean_size": null}}}]}